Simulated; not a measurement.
{"formula": "Ti2Se3", "space_group": "R-3c", "property": "orbital make-up of the electronic states", "method": {"name": "r²SCAN, with Löwdin's projections of the states", "program": "our DFT code", "known_error": "In our tests on 61 crystals, our DFT code and VASP agreed within 0.05 eV on a centre and 1 point on a share nine times in ten, but another choice of orbitals often changes a share by 10 to 60% of itself, and typically moves a centre by 0.1 eV, or by 0.3 for an early metal's d and 0.7 for a metal's p."}, "notes": ["Our DFT code projects the states on free atoms' orbitals, made orthogonal by Löwdin's method, and our own script averages over energy, so counts and shares are approximate.", "A shell's centre is the mean energy of the middle 80% of its filled states, over all its element's atoms, and its marks are the means around their 10% and 90% points. Its count includes its share of the bonds, so a formally empty shell has one too.", "Energies are from the Fermi level, and states are counted down to −17 eV. A shell may have gaps between its marks, so its centre is a mean and needn't be a level. Weight in a distant band can pull a mark far out, and the centre too.", "Densities of states are of both spins, and are converged to about 5%, except beside narrow peaks and in dips. Those at the Fermi level are averaged over about 0.1 eV, so beside a steep edge they take in its tail.", "The rest of the states lies in shells that aren't named, such as most elements' outer s, or in no orbital, as between the atoms. Most metals' empty p shells aren't projected on, so their neighbours' counts and shares take in part of that weight.", "These states are calculated without spin–orbit coupling, which would split Se 4p.", "The remaining notes are on the crystal's structure and ground state.", "Without a U, r²SCAN can turn an insulating sulfide or selenide with moments into a metal, as r²SCAN did GaV₄S₈ in our tests, though most such metals had no gap in HSE06 either.", "r²SCAN can give a metal moments that are too large, or that the real one lacks, and can choose the wrong order."], "caution": "Some of these results are doubtful; see the notes after them.", "structure": {"cell": {"a": 6.331, "c": 18.106}, "sites": [["Ti", "12c", 0, 0, 0.1636], ["Se", "18e", 0.3305, 0, 0.25]], "relaxed_in": "r²SCAN", "starting_structure": "a calculated one from the Alexandria database"}, "values": {"filled_shells": {"Ti 3d": {"electrons_per_atom": 2.8, "centre_eV": -2.43, "lower_mark_eV": -6.6, "upper_mark_eV": -0.2}, "Se 4p": {"electrons_per_atom": 4.6, "centre_eV": -3.59, "lower_mark_eV": -5.4, "upper_mark_eV": -1.8}}, "states_at_the_fermi_level_per_eV_per_atom": 0.21, "mean_states_per_eV_per_atom_in_ranges_from_the_fermi_level": {"−1.5 to 0 eV": 0.34, "−0.3 to 0 eV": 0.79, "0 to 0.3 eV": 0.43, "0 to 1.5 eV": 0.83}, "shares_at_the_fermi_level_percent": {"Ti 3d": 91, "Se 4p": 6, "the rest": 3}, "states_at_the_fermi_level_per_eV_per_atom_of_its_element": {"Ti 3d": 0.47, "Se 4p": 0.021}}, "ground_state": {"method": "r²SCAN", "program": "our DFT code", "energy_above_hull_meV_per_atom": 51, "magnetic_order": "ferromagnetic"}, "notes_on_the_results": {"notes": ["Averaged over about 0.1 eV, the curve that gives the ranges' means has 0.360 at its own Fermi level, so the figures at the Fermi level depend much on how the states are smeared and sampled.", "Within 1.5 eV of the Fermi level the density of states, per eV and atom and averaged over about 0.1 eV, is highest (1.19) at the upper end of that range. Within 1.5 eV of the Fermi level it is lowest (0.043) at −0.90 eV.", "The remaining notes are on the crystal's structure and ground state.", "The crystal lies 51 meV per atom above another structure of this formula, one from OQMD in space group P2_1/m.", "The Ti ions lie on a symmetry axis and, by a rough count from the net moment, may have their d level partly filled, and no run started from a Jahn–Teller distortion that alternates from ion to ion. So r²SCAN could have missed a gap that needs such a distortion, or an order of the orbitals or charges."]}, "run_times": {"this_property": ["Our DFT code, r²SCAN single point with density of states (10 atoms, 7×7×7 k-mesh, 13×13×13 k-mesh for the density of states, spin-polarised): 65 s on 16 vCPUs (Intel Xeon)."]}}